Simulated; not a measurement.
{"series": "Knocking O off α-cristobalite SiO₂(101) with 4.9 F per nm², from atom 84", "what_changes": "the kick's angle from the normal, at one azimuth", "about": "These values are gathered from the members' own records, and the series may have further members that aren't given here. A pair of members is compared in the methods that have both. The methods disagree on it if two put it in opposite orders, each by more than any stated margin, and it's otherwise too close to tell if one is within that margin. Signs are counted likewise. A percentage is null where the mean size is within the margin. Agreement between methods doesn't show that they're right.", "quantities": [{"quantity": "the least kick that takes it off, in eV", "methods_and_checks": ["Molecular dynamics in r²SCAN in VASP, on few k-points, with each threshold found to within 3%. Where surfaces are compared, each has one site, chosen for its few bonds to the host, and beside a foreign atom if any is. It needn't be the easiest site. A group's atoms all get the same velocity, and the threshold for a recoil of just one of them could be quite different. A sample was searched again in other functionals. Three thresholds in r²SCAN were checked against electron-beam damage. A threshold's largest part is the energy to free an atom, which was checked by 24 elements' cohesive energies, without zero-point or spin–orbit terms. In r²SCAN those are a mean of 0.36 eV (6%) off, and the differences between elements 0.51 eV (25%), of which 94% have the right sign. The three thresholds meet the marks that were set beforehand, and those differences miss theirs, of 20%. Neither check has a surface of this sort, so it's unchecked."], "members": [{"member": "0°", "r²SCAN": 11.6}, {"member": "25°", "r²SCAN": 13.5}, {"member": "50°", "note": "It probably has to squeeze past another atom.", "r²SCAN": 13.7}]}, {"quantity": "the frozen removal energy, in eV", "methods_and_checks": ["In VASP, on few k-points. The energy to take the kicked atoms far away with every atom frozen, theirs and the slab's, as single points on the r²SCAN structure. The slab and the free atoms are each neutral, and each the lowest that a few starting spins led to. The other methods start from r²SCAN's electronic states, and only rVV10 has long-range dispersion. Nothing relaxes, so it's more than a desorption energy. It can't be measured."], "members": [{"member": "0°", "r²SCAN": 9.5, "r²SCAN+rVV10": 9.56, "PBEsol": 9.66, "RPBE": 8.74, "HSE06": 9.27}, {"member": "25°", "r²SCAN": 9.5, "r²SCAN+rVV10": 9.56, "PBEsol": 9.66, "RPBE": 8.74, "HSE06": 9.27}, {"member": "50°", "r²SCAN": 9.5, "r²SCAN+rVV10": 9.56, "PBEsol": 9.66, "RPBE": 8.74, "HSE06": 9.27}], "agreement": {"margin": 0.1, "all methods": {"on_each_member's_sign": {"agree": 3, "disagree": 0}, "on_each_pair's_order": {"agree": 0, "disagree": 0, "too_close_to_tell": 3}}, "r²SCAN+rVV10 against r²SCAN": {"on_each_member's_sign": {"agree": 3, "disagree": 0}, "on_each_pair's_order": {"agree": 0, "disagree": 0, "too_close_to_tell": 3}, "mean_difference": 0.06, "mean_absolute_difference_as_percent_of_the_mean_size": 0.6, "mean_absolute_difference_in_changes_between_members_as_percent_of_their_mean_size": null}, "PBEsol against r²SCAN": {"on_each_member's_sign": {"agree": 3, "disagree": 0}, "on_each_pair's_order": {"agree": 0, "disagree": 0, "too_close_to_tell": 3}, "mean_difference": 0.16, "mean_absolute_difference_as_percent_of_the_mean_size": 1.7, "mean_absolute_difference_in_changes_between_members_as_percent_of_their_mean_size": null}, "RPBE against r²SCAN": {"on_each_member's_sign": {"agree": 3, "disagree": 0}, "on_each_pair's_order": {"agree": 0, "disagree": 0, "too_close_to_tell": 3}, "mean_difference": -0.76, "mean_absolute_difference_as_percent_of_the_mean_size": 8.0, "mean_absolute_difference_in_changes_between_members_as_percent_of_their_mean_size": null}, "HSE06 against r²SCAN": {"on_each_member's_sign": {"agree": 3, "disagree": 0}, "on_each_pair's_order": {"agree": 0, "disagree": 0, "too_close_to_tell": 3}, "mean_difference": -0.23, "mean_absolute_difference_as_percent_of_the_mean_size": 2.4, "mean_absolute_difference_in_changes_between_members_as_percent_of_their_mean_size": null}}}]}